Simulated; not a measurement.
{"formula": "AgInGeS4", "space_group": "I-4", "property": "large polarons", "method": {"name": "r²SCAN+rVV10, by Fröhlich's model and Feynman's solution of it, from the band masses, the Born charges and the vibrations at Γ, with the response to a field in r²SCAN", "program": "dft", "known_error": "In our tests on six simple semiconductors and halides, the electrons' coupling lay within 20% of the value that follows from measurements in five (listed by Devreese, arXiv:cond-mat/0004497) and was half of it in CuCl (whose measured phonon we took from memory), and holes, edges of d or f bands and compounds of Pb, Bi or Po weren't tested."}, "notes": ["Spin–orbit coupling is left out. Where an edge is made of the levels of In, other than s levels, it can change that carrier's mass severalfold, and the other values change with the mass.", "Masses are in electron masses, at the polar phonons' energy from each band edge, and α is the Fröhlich coupling. The model leaves out short-range forces, which can trap a carrier whatever its α.", "Here k is in the reciprocal vectors of the cell that is given.", "The remaining notes are on the crystal's structure and ground state.", "r²SCAN+rVV10 puts Cu's and Ag's filled d levels too high, so such a compound's gap is typically 0.6 to 1.1 eV too narrow, and can close."], "values": {"electron_frohlich_coupling": 0.729, "electron_polaron_binding_meV": 20, "electron_polaron_mass_m_e": 0.3, "hole_frohlich_coupling": 1.74, "hole_polaron_binding_meV": 48, "hole_polaron_mass_m_e": 2.1, "mean_longitudinal_polar_phonon_meV": 28}, "structure": {"cell": {"a": 5.84, "c": 9.918}, "sites": [["Ag", "2a", 0, 0, 0], ["In", "2b", 0, 0, 0.5], ["Ge", "2c", 0, 0.5, 0.25], ["S", "8g", 0.232, 0.2601, 0.3579]], "relaxed_in": "r²SCAN+rVV10", "starting_structure": "a calculated one from the Alexandria database"}, "ground_state": {"method": "r²SCAN+rVV10", "program": "dft", "energy_above_hull_meV_per_atom": 4, "magnetic_order": "none"}, "notes_on_the_results": {"notes": ["ε∞ is 5.75 and ε₀ is 8.86, and 1/ε∞ − 1/ε₀, as a mean over directions, is 0.0610. The longitudinal polar modes that screen most lie between 7 and 51 meV. One mean stands for them only roughly.", "Electrons, at Γ: the conductivity mass is 0.26, and α uses ⟨√m⟩² = 0.26. Summed over the polar modes, α is 0.73, and with a mean phonon of 28 meV the length √(ħ/2mω) is 23.1 Å. The polaron is bound by 20.4 meV, and its mass is 0.30.", "Holes, at the zone-boundary point k = (0.5, 0.5, 0): the conductivity mass is 1.4, and α uses ⟨√m⟩² = 1.4. Summed over the polar modes, α is 1.74, and with a mean phonon of 27 meV the length √(ħ/2mω) is 9.9 Å. The polaron is bound by 48.3 meV, and its mass is 2.1. With the band's anisotropy, the coupling adds to the polaron's mass, to first order, as α = 2.28 would in a round band. By direction and band, the masses run from about 0.61 to 14 or more, so one mass stands for them only roughly. The band is no ellipsoid, and by a rough estimate its warping could change the polaron's mass by a tenth to a fifth. Another valley at Γ, 0.10 eV further from the gap, is left out.", "Each band within 0.12 eV of an edge is calculated out to 0.4 Å⁻¹ from it, and interpolated smoothly between the calculated directions. The conductivity mass is from the carriers' mean squared speed in those bands, by Boltzmann's weights. Their kT is set to two fifths of the phonons' energy, so that a parabolic band's current would be carried at that energy.", "For the coupling and the range of masses, a band is taken as a parabola in each direction, which understates α and the polaron's mass where it flattens further out. Where it doesn't reach the phonons' energy, the parabola is fitted where it comes nearest to that, and is rough. In the coupling, a split-off band counts by its Boltzmann factor at 300 K, or is left out if it's over 0.04 eV away and flat in some direction. A polaron's mass is the conductivity mass times the factor that Feynman's whole solution gives for the ellipsoid that best fits its band."]}, "run_times": {"this_property": ["r²SCAN+rVV10 finite-difference Γ-point phonons with their ground state (7 atoms, 5×5×5 k-mesh): 76 s on 16 vCPUs (Intel Xeon).", "r²SCAN DFPT permittivity and Born charges with their ground state (7 atoms, 5×5×5 k-mesh, further k-points of its own for the field's response): 15 s on 16 vCPUs (AMD EPYC).", "r²SCAN+rVV10 single point with band energies, 4 runs (7 atoms, 4×4×4 k-mesh): from 6 s (bands at 3 k-points) to 16 s (bands at 91 k-points) on 4 vCPUs (Intel Xeon), summing to 48 s.", "r²SCAN+rVV10 single point with band energies (7 atoms, 4×4×4 k-mesh, bands at 169 k-points): 22 s on 4 vCPUs (Intel Xeon).", "Together these used 29 vCPU-minutes."]}}